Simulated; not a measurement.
{"formula": "BaCaZr2O6", "space_group": "Imm2", "property": "electric field gradients and quadrupole couplings", "method": {"name": "r²SCAN", "program": "dft", "known_error": "In our tests on 74 crystals, 83 quadrupole couplings of various elements lay typically 10% from the measured ones, and within 25% four times in five, though small ones can be far off."}, "notes": ["The gradients are for atoms at rest. Vzz is the tensor's principal value of largest size. A coupling is the size of eQVzz/h, for the isotope's tabulated quadrupole moment Q (Stone, IAEA, INDC(NDS)-0833, 2021). A site's number counts its element's sites in the structure's order.", "The remaining notes are on the crystal's structure and ground state.", "The gap in r²SCAN is typically 20 to 30% too narrow, by our tests."], "caution": "The crystal's structure or ground state is in some doubt; see the notes after the results.", "structure": {"cell": {"a": 5.873, "b": 8.176, "c": 5.823}, "sites": [["Ba", "2a", 0, 0, 0], ["Ca", "2b", 0, 0.5, 0.0279], ["Zr", "4d", 0, 0.2506, 0.5037], ["O", "2a", 0, 0, 0.4438], ["O", "2b", 0, 0.5, 0.6095], ["O", "8e", 0.2332, 0.2955, 0.2328]], "relaxed_in": "r²SCAN", "starting_structure": "a calculated one from the Materials Project"}, "values": {"sites": {"Ba": {"Vzz_1e21_V_per_m2": -9.25, "asymmetry": 0.43, "isotope": "137Ba", "quadrupole_coupling_size_MHz": 52.8, "highest_NQR_line_MHz": 27.2}, "Ca": {"Vzz_1e21_V_per_m2": -1.11, "asymmetry": 0.23, "isotope": "43Ca", "quadrupole_coupling_size_MHz": 1.1, "highest_NQR_line_MHz": 0.234}, "Zr": {"Vzz_1e21_V_per_m2": -1.05, "asymmetry": 0.39, "isotope": "91Zr", "quadrupole_coupling_size_MHz": 4.48, "highest_NQR_line_MHz": 1.31}, "O1": {"Vzz_1e21_V_per_m2": 1.4, "asymmetry": 0.17, "Vzz_axis": "along a", "isotope": "17O", "quadrupole_coupling_size_MHz": 0.867, "highest_NQR_line_MHz": 0.259}, "O2": {"Vzz_1e21_V_per_m2": -0.65, "asymmetry": 0.27, "Vzz_axis": "along b", "isotope": "17O", "quadrupole_coupling_size_MHz": 0.401, "highest_NQR_line_MHz": 0.119}, "O3": {"Vzz_1e21_V_per_m2": -0.98, "asymmetry": 0.35, "Vzz_axis": "at 35° to its shortest bond (to Zr)", "isotope": "17O", "quadrupole_coupling_size_MHz": 0.606, "highest_NQR_line_MHz": 0.178}}}, "ground_state": {"method": "r²SCAN", "program": "dft", "energy_above_hull_meV_per_atom": 44, "magnetic_order": "none"}, "notes_on_the_results": {"notes": ["By Löwdin's projections, O1's p orbital along the axis of Vzz holds 1.67 electrons, and the two across it 1.66 each on average; O2's p orbital along the axis of Vzz holds 1.66 electrons, and the two across it 1.68 each on average; O3's p orbital along the axis of Vzz holds 1.66 electrons, and the two across it 1.67 each on average. These counts move charge from anions to cations, so they compare only between sites with like neighbours, and to about 0.03 electron. In our tests an imbalance of under 0.2 electron followed the gradient poorly.", "The remaining notes are on the crystal's structure and ground state.", "Learned potentials relaxed some other structures of this formula and put them higher, and DFT didn't calculate them, so one may still be lower."]}, "run_times": {"this_property": ["r²SCAN single point with electric field gradients (10 atoms, 300 k-points): 12 s on 4 vCPUs (AMD EPYC).", "r²SCAN single point (10 atoms, 300 k-points): 16 s on 4 vCPUs (AMD EPYC).", "Together these used 1.9 vCPU-minutes."]}}